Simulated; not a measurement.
{"formula": "V4WFe", "space_group": "P4/mmm", "property": "orbital make-up of the electronic states", "method": {"name": "r²SCAN, with Löwdin's projections of the states", "program": "our DFT code", "known_error": "In our tests on 61 crystals, our DFT code and VASP agreed within 0.05 eV on a centre and 1 point on a share nine times in ten, but another choice of orbitals often changes a share by 10 to 60% of itself, and typically moves a centre by 0.1 eV, or by 0.3 for an early metal's d and 0.7 for a metal's p."}, "notes": ["Our DFT code projects the states on free atoms' orbitals, made orthogonal by Löwdin's method, and our own script averages over energy, so counts and shares are approximate.", "A shell's centre is the mean energy of the middle 80% of its filled states, over all its element's atoms, and its marks are the means around their 10% and 90% points. Its count includes its share of the bonds, so a formally empty shell has one too.", "Energies are from the Fermi level, and states are counted down to −12 eV, or −17 for V 3d and W 5d. A shell may have gaps between its marks, so its centre is a mean and needn't be a level. Weight in a distant band can pull a mark far out, and the centre too.", "Densities of states are of both spins, and are converged to about 5%, except beside narrow peaks and in dips. Those at the Fermi level are averaged over about 0.1 eV, so beside a steep edge they take in its tail.", "The rest of the states lies in shells that aren't named, such as most elements' outer s, or in no orbital, as between the atoms. Most metals' empty p shells aren't projected on, so their neighbours' counts and shares take in part of that weight.", "These states are calculated without spin–orbit coupling, which would split W 5d.", "The remaining notes are on the crystal's structure and ground state.", "r²SCAN puts the magnetic metals Cr, Fe and Co too low in energy beside many of their compounds, so one that has been made can seem unstable, most of all where that element is among its competing phases.", "r²SCAN can give a metal moments that are too large, or that the real one lacks, and can choose the wrong order."], "values": {"filled_shells": {"V 3d": {"electrons_per_atom": 4.0, "centre_eV": -1.57, "lower_mark_eV": -3.5, "upper_mark_eV": -0.4}, "W 5d": {"electrons_per_atom": 5.1, "centre_eV": -2.29, "lower_mark_eV": -4.0, "upper_mark_eV": -0.6}, "Fe 3d": {"electrons_per_atom": 6.8, "centre_eV": -2.59, "lower_mark_eV": -3.9, "upper_mark_eV": -0.9}}, "states_at_the_fermi_level_per_eV_per_atom": 0.69, "mean_states_per_eV_per_atom_in_ranges_from_the_fermi_level": {"−1.5 to 0 eV": 1.47, "−0.3 to 0 eV": 0.95, "0 to 0.3 eV": 0.54, "0 to 1.5 eV": 0.79}, "shares_at_the_fermi_level_percent": {"V 3d": 65, "W 5d": 14, "Fe 3d": 5, "the rest": 15}, "states_at_the_fermi_level_per_eV_per_atom_of_its_element": {"V 3d": 0.68, "W 5d": 0.57, "Fe 3d": 0.22}}, "structure": {"cell": {"a": 3.001, "c": 8.952}, "sites": [["V", "2g", 0, 0, 0.34], ["V", "2h", 0.5, 0.5, 0.1731], ["W", "1a", 0, 0, 0], ["Fe", "1d", 0.5, 0.5, 0.5]], "relaxed_in": "r²SCAN", "starting_structure": "a calculated one from the Alexandria database"}, "ground_state": {"method": "r²SCAN", "program": "our DFT code", "energy_above_hull_meV_per_atom": 5, "magnetic_order": "antiferromagnetic"}, "notes_on_the_results": {"notes": ["Within 1.5 eV of the Fermi level the density of states, per eV and atom and averaged over about 0.1 eV, is highest (1.88) at −0.95 eV. It stays above half of that from −2.08 to −0.12 eV, which reaches beyond those 1.5 eV. Within 1.5 eV of the Fermi level it is lowest (0.49) at +0.30 eV."]}, "run_times": {"this_property": ["Our DFT code, r²SCAN single point with density of states (12 atoms, 432 k-points, 1,936-point k-mesh for the density of states, spin-polarised): 68 s on 16 vCPUs (AMD EPYC)."]}}